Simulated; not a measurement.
{"formula": "Nb3V8Pt", "space_group": "R3m", "property": "orbital make-up of the electronic states", "method": {"name": "r²SCAN, with Löwdin's projections of the states", "program": "our DFT code", "known_error": "In our tests on 61 crystals, our DFT code and VASP agreed within 0.05 eV on a centre and 1 point on a share nine times in ten, but another choice of orbitals often changes a share by 10 to 60% of itself, and typically moves a centre by 0.1 eV, or by 0.3 for an early metal's d and 0.7 for a metal's p."}, "notes": ["Our DFT code projects the states on free atoms' orbitals, made orthogonal by Löwdin's method, and our own script averages over energy, so counts and shares are approximate.", "A shell's centre is the mean energy of the middle 80% of its filled states, over all its element's atoms, and its marks are the means around their 10% and 90% points. Its count includes its share of the bonds, so a formally empty shell has one too.", "Energies are from the Fermi level, and states are counted down to −12 eV, or −17 for Nb 4d and V 3d. A shell may have gaps between its marks, so its centre is a mean and needn't be a level. Weight in a distant band can pull a mark far out, and the centre too.", "Densities of states are of both spins, and are converged to about 5%, except beside narrow peaks and in dips. Those at the Fermi level are averaged over about 0.1 eV, so beside a steep edge they take in its tail.", "The rest of the states lies in shells that aren't named, such as most elements' outer s, or in no orbital, as between the atoms. Most metals' empty p shells aren't projected on, so their neighbours' counts and shares take in part of that weight.", "These states are calculated without spin–orbit coupling, which would split Pt 5d."], "structure": {"cell": {"a": 5.021, "c": 24.265}, "sites": [["Nb", "3a", 0, 0, 0], ["Nb", "3a", 0, 0, 0.1242], ["Nb", "3a", 0, 0, 0.4987], ["V", "3a", 0, 0, 0.312], ["V", "3a", 0, 0, 0.8127], ["V", "9b", 0.1657, 0.8343, 0.3939], ["V", "9b", 0.1667, 0.8333, 0.8966], ["Pt", "3a", 0, 0, 0.623]], "relaxed_in": "r²SCAN", "starting_structure": "a calculated one from the Alexandria database"}, "values": {"filled_shells": {"Nb 4d": {"electrons_per_atom": 4.3, "centre_eV": -1.82, "lower_mark_eV": -3.8, "upper_mark_eV": -0.6}, "V 3d": {"electrons_per_atom": 4.0, "centre_eV": -1.53, "lower_mark_eV": -3.4, "upper_mark_eV": -0.4}, "Pt 5d": {"electrons_per_atom": 8.8, "centre_eV": -4.04, "lower_mark_eV": -4.6, "upper_mark_eV": -2.1}}, "states_at_the_fermi_level_per_eV_per_atom": 0.93, "mean_states_per_eV_per_atom_in_ranges_from_the_fermi_level": {"−1.5 to 0 eV": 1.48, "−0.3 to 0 eV": 0.81, "0 to 0.3 eV": 0.96, "0 to 1.5 eV": 0.95}, "shares_at_the_fermi_level_percent": {"V 3d": 63, "Nb 4d": 23, "Pt 5d": 6, "the rest": 8}, "states_at_the_fermi_level_per_eV_per_atom_of_its_element": {"Nb 4d": 0.87, "V 3d": 0.87, "Pt 5d": 0.64}}, "ground_state": {"method": "r²SCAN", "program": "our DFT code", "energy_above_hull_meV_per_atom": 92, "magnetic_order": "none"}, "notes_on_the_results": {"notes": ["Within 1.5 eV of the Fermi level the density of states, per eV and atom and averaged over about 0.1 eV, is highest (2.06) at −1.00 eV. It stays above half of that from −1.93 to −0.43 eV, which reaches beyond those 1.5 eV. Within 1.5 eV of the Fermi level it is lowest (0.70) at +0.70 eV."]}, "run_times": {"this_property": ["Our DFT code, r²SCAN single point with density of states (12 atoms, 8×8×8 k-mesh, 15×15×15 k-mesh for the density of states): 2.4 min on 16 vCPUs (Intel Xeon)."]}}